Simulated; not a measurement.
{"formula": "CaCrO4", "space_group": "I4_1/amd", "property": "refractive index and optical absorption", "method": {"name": "r²SCAN by independent particles, moved to HSE06's gap, without excitons, local fields, phonons or spin–orbit coupling", "program": "dft", "known_error": "In our tests on 54 crystals with direct gaps over 1.2 eV, it missed the refractive index measured below the gap by 3% on average, while Abbe numbers were about a quarter too high, and absorption near the edge was often only half the measured."}, "notes": ["The chromate ion also absorbs light below this gap, by an excitation within the ion, so the gap is no edge of absorption. The onsets and the Abbe number are then too high, and the index too low.", "The onsets share the error of HSE06's gap. We have no test on chromates, and in our tests on 35 oxides of other early transition metals with wide gaps, HSE06 lay 1.0 eV above the measured edge of absorption on average.", "The remaining notes are on the crystal's structure and ground state.", "In a chromate or an alkali metal's vanadate, the gap in r²SCAN can be too wide, as four were by 15 to 23% in our tests."], "structure": {"origin_choice": 2, "cell": {"a": 7.23, "c": 6.254}, "sites": [["Ca", "4a", 0, 0.75, 0.125], ["Cr", "4b", 0, 0.25, 0.375], ["O", "16h", 0, 0.0702, 0.2154]], "relaxed_in": "r²SCAN", "starting_structure": "a measured one from the Crystallography Open Database"}, "values": {"refractive_index_at_long_wavelengths": 2.05, "electronic_permittivity": 4.21, "refractive_index_at_589_nm": 2.13, "refractive_index_at_589_nm_by_polarisation": {"across c": 2.09, "along c": 2.21}, "birefringence_at_long_wavelengths": 0.113, "birefringence_at_589_nm": 0.122, "abbe_number": 17, "onset_of_direct_absorption_at_1_per_μm_eV": 3.91, "onset_above_band_gap_eV": 0.21, "onset_of_direct_absorption_at_10_per_μm_eV": 4.25, "direct_absorption_at_589_nm_per_μm": 0, "efficiency_of_an_ideal_solar_cell_0.5_μm_thick_by_direct_absorption_percent": 0.1}, "ground_state": {"method": "r²SCAN", "program": "dft", "energy_above_hull_meV_per_atom": 0, "magnetic_order": "none"}, "notes_on_the_results": {"notes": ["Every transition is moved up by 1.09 eV, which makes the least direct gap 3.70 eV, as in HSE06. That is also its band gap.", "The transition across r²SCAN's least direct gap, at Γ, is forbidden or nearly so: its Kane energy 2|p|²/m is under 0.01 eV. The first transition at that point whose mean Kane energy is 1 eV or more lies 2.24 eV higher.", "Some polarisation reaches 1 per μm at 3.90 eV, and at 4.09 eV all of them do, a spread of 0.19 eV. By axis, it is first reached at 3.90 eV across c and 4.09 eV along c.", "Up to 11 eV, the mean ε₂, smoothed, has 5 peaks, of which the lowest in energy and the most prominent are 8.0 at 4.7 eV, 4.1 at 5.7 eV, 4.6 at 6.5 eV and 5.7 at 8.2 eV."]}, "run_times": {"this_property": ["HSE06 single point (12 atoms, 4×4×4 k-mesh): 14 s on 16 vCPUs (AMD EPYC).", "r²SCAN single point with independent-particle optics, 2 runs (12 atoms, 5×5×5 k-mesh): 8 s (1 k-point for the optics, 40 empty bands) and 53 s (56 empty bands) on 4 vCPUs (AMD EPYC).", "Together these used 7.8 vCPU-minutes."]}}